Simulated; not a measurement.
{"formula": "Cs6RaBr8", "space_group": "R-3", "property": "spin–orbit splittings at the band edges", "method": {"name": "r²SCAN with spin–orbit coupling", "program": "dft", "known_error": "In our tests on 11 semiconductors with no atom heavier than tellurium, r²SCAN's split-off energies were typically 5% under the measured ones (in Carrier and Wei, arXiv:cond-mat/0403409), while its gaps are usually too narrow, and its spin splittings have had only one test against measurement (Sakano et al., arXiv:1205.3005)."}, "notes": ["The bands, and so the gap, were made self-consistent with spin–orbit coupling, with no atom moved.", "The crystal has an inversion, which with time reversal keeps every level twofold, so no band's spins are split.", "Coordinates of k are in the reciprocal axes of the conventional cell.", "The remaining notes are on the crystal's structure and ground state.", "Nearly all the compounds of Ra from which the hull is built are copies of like elements' compounds, so a missing competing phase is likelier than usual.", "The gap of a halide in r²SCAN+rVV10 is typically 25 to 35% too narrow, by our tests.", "With spin–orbit coupling a gap in r²SCAN+rVV10 is usually too narrow, so it needn't be nearer the real one than the gap without."], "values": {"r²SCAN_gap_without_the_coupling_eV": 4.77, "r²SCAN_gap_with_the_coupling_eV": 4.61, "valence_top_at": "zone-boundary point k = (0, 0, 1.5)", "conduction_bottom_at": "Γ", "valence_spin_splitting_meV": 0, "valence_spin_splitting_coefficient_α_eV_Å": 0, "conduction_spin_splitting_meV": 0, "conduction_spin_splitting_coefficient_α_eV_Å": 0}, "structure": {"cell": {"a": 10.534, "c": 21.158}, "sites": [["Cs", "18f", 0.0137, 0.4049, 0.92], ["Ra", "3a", 0, 0, 0], ["Br", "6c", 0, 0, 0.3407], ["Br", "18f", 0.0074, 0.2613, 0.0859]], "relaxed_in": "r²SCAN+rVV10", "starting_structure": "a guess, made by putting other elements into another crystal's structure, with its cell estimated from like compounds, by learned potentials and a fit to DFT's volumes"}, "ground_state": {"method": "r²SCAN+rVV10", "program": "dft", "energy_above_hull_meV_per_atom": 60, "magnetic_order": "none"}, "notes_on_the_results": {"notes": ["Without the coupling, neither edge is a threefold level that lies clear of the other bands, so no split-off energy is given."]}, "run_times": {"this_property": ["r²SCAN single point, 2 runs (15 atoms): 9 s (3×3×3 k-mesh) and 14 s (4×4×4 k-mesh) on 4 vCPUs (AMD EPYC).", "r²SCAN single point with band energies (15 atoms, 3×3×3 k-mesh, bands at 28 k-points): 16 s on 16 vCPUs (Intel Xeon).", "r²SCAN single point with band energies (15 atoms, 3×3×3 k-mesh, bands at 13 k-points): 15 s on 4 vCPUs (AMD EPYC).", "r²SCAN+SOC single point with band energies (15 atoms, 3×3×3 k-mesh, with a search for the band edges over many further k-points): 5.5 min on 16 vCPUs (Intel Xeon).", "Together these used 95 vCPU-minutes."]}}